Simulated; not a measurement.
{"formula": "Cu3Ag", "space_group": "P2_1/m", "property": "plasma frequency and Fermi velocity", "method": {"name": "r²SCAN", "program": "The DFT code and BoltzTraP2 26.3.1", "known_error": "In our tests on 28 metals, its plasma frequencies missed the measured ones by 13% in the median and were mostly too high, most of all in the magnets Fe and FeSn, at 1.7 and 2.6 times the measured."}, "notes": ["BoltzTraP2 interpolated the bands from 10906 irreducible k-points. The sums over the Fermi surface are at 300 K, without spin–orbit coupling. The plasma frequency is Drude's, unscreened. All electrons are taken to have one mean free path λ, which isn't calculated. Correlations that make electrons heavier are left out."], "caution": "The crystal's structure or ground state is in some doubt; see the notes after the results.", "values": {"plasma_frequency_eV": 7.96, "rms_fermi_velocity_1e5_m_per_s": 10.3, "resistivity_times_mean_free_path_1e-16_ohm_m2": 8.33, "lowest_plasma_frequency_eV": 7.89, "highest_plasma_frequency_eV": 8.0, "resistivity_times_mean_free_path_along_best_axis_1e-16_ohm_m2": 7.87, "resistivity_times_mean_free_path_along_worst_axis_1e-16_ohm_m2": 8.67}, "structure": {"cell": {"a": 6.933, "b": 2.719, "c": 6.861, "beta": 126.67}, "sites": [["Cu", "2e", 0.0216, 0.25, 0.1623], ["Cu", "2e", 0.3357, 0.25, 0.9762], ["Cu", "2e", 0.6141, 0.25, 0.6937], ["Ag", "2e", 0.7809, 0.25, 0.4178]], "relaxed_in": "r²SCAN", "starting_structure": "a calculated one from the Open Quantum Materials Database"}, "ground_state": {"method": "r²SCAN", "program": "dft", "energy_above_hull_meV_per_atom": 85, "magnetic_order": "none"}, "notes_on_the_results": {"notes": ["The plasma frequency is 8.00 eV at 4° from the normal to the bc plane, 7.98 along b and 7.89 at 4° from c, with a root mean square of 7.96. On their own k-mesh, these sums have 0.29 states per eV and atom at the Fermi level.", "The resistivity times λ is 7.87 × 10⁻¹⁶ Ω m² along b, 8.50 at 7° from a and 8.67 at 7° from the normal to the ab plane, with a harmonic mean of 8.33.", "The remaining notes are on the crystal's structure and ground state.", "The crystal's relaxation moved far from the starting structure.", "Another structure of this formula, one from OQMD in space group P4/nmm, lies 27 meV per atom below the crystal."]}, "run_times": {"this_property": ["r²SCAN single point with band energies, 24 runs (8 atoms, 420 k-points): from 13 s (bands at 720 k-points) to 43 s (bands at 534 k-points) on 16 vCPUs (Intel Xeon), summing to 9.2 min.", "BoltzTraP2, band interpolation and Boltzmann transport, 3 runs (8 atoms, 7 bands): from 9 s (208 irreducible k-points) to 22 s (1,440 irreducible k-points) on 4 vCPUs (AMD EPYC), summing to 41 s.", "BoltzTraP2, band interpolation and Boltzmann transport, 2 runs (8 atoms, 7 bands): 80 s (3,813 irreducible k-points) and 7.2 min (10,906 irreducible k-points) on 32 vCPUs (AMD EPYC).", "Together these used 7.1 vCPU-hours."]}}